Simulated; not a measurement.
{"formula": "La3Ga5SnO14", "space_group": "P321", "property": "point defect", "of": {"defect": "Cr on Sn's site"}, "method": {"name": "HSE06 supercell at one k-point, with the atoms held where r²SCAN left them after a search in PBEsol, and corrected for its size", "program": "VASP 6.6.1, with our DFT code for the band gap and the permittivities, and pydefect 0.10.1 for the correction", "known_error": "Twelve levels of V to Ni in five semiconductors, none an oxide or halide, lay 0.2 eV too near the valence band on average and up to 0.75."}, "notes": ["Only the nearest neighbours are listed, so longer bonds may be left out.", "The remaining notes are on the crystal's structure and ground state.", "The gap in r²SCAN is typically 20 to 30% too narrow, by our tests."], "caution": "Some of these results are doubtful; see the notes after them.", "structure": {"cell": {"a": 8.281, "c": 5.167}, "sites": [["La", "3e", 0.4279, 0, 0], ["Ga", "2d", "1/3", "2/3", 0.4697], ["Ga", "3f", 0.7558, 0, 0.5], ["Sn", "1a", 0, 0, 0], ["O", "2d", "1/3", "2/3", 0.8191], ["O", "6g", 0.0828, 0.2266, 0.7585], ["O", "6g", 0.147, 0.6886, 0.3049]], "relaxed_in": "r²SCAN", "starting_structure": "a measured one from the Crystallography Open Database"}, "values": {"host_band_gap_eV": 5.18, "stable_charges": [2, 1, 0, -1], "transition_levels": [{"charges": "+2/+1", "above_valence_band_eV": 0.53, "below_conduction_band_eV": 4.64}, {"charges": "+1/0", "above_valence_band_eV": 1.14, "below_conduction_band_eV": 4.03}, {"charges": "0/-1", "above_valence_band_eV": 2.25, "below_conduction_band_eV": 2.93}]}, "ground_state": {"method": "r²SCAN", "program": "our DFT code", "energy_above_hull_meV_per_atom": 0, "magnetic_order": "none"}, "notes_on_the_results": {"notes": ["By its imaginary polar vibration the perfect crystal would distort at 0 K, and these numbers are for the undistorted form.", "Charges from +2 to −2 were calculated, in a supercell of 69 atoms whose images lie 9.8 Å apart. There, at one mean-value k-point, away from Γ, VASP relaxed 30 defect structures with PBEsol, and then, with r²SCAN, the best at each charge that the defect held. A relaxation stops, often at its first step in the second functional, once it is predicted to gain under 4 meV more in the first or 8 meV in the second, and that gain is counted. One that runs out of steps may have up to 50 meV left. The size correction (after Kumagai and Oba) uses a static permittivity taken as 19 to 112 by axis. In our DFT code's perturbation theory with r²SCAN a polar vibration is imaginary, at 20i cm⁻¹, so the crystal has no static permittivity of its own, and that vibration is taken as real and very soft.", "VASP then ran HSE06 on four of the defect's structures and on the perfect cell, with the atoms held. Those are the states that were stable in r²SCAN or might become so, with any other spin that lay lowest in PBEsol but that neither of the two could hold, and the hybrid hasn't tested any other charge. The valence-band top is the perfect cell's highest level, moved by r²SCAN's step from its k-point to the true top, and the gap of 5.2 eV is HSE06's by our DFT code. These values leave out spin–orbit coupling, which hardly changes the ground state's gap.", "As the Fermi level rises through the gap, the defect's charge goes from +2 to +1, then 0, then −1. (+2/+1) lies 0.53 eV above the valence-band top and 4.64 eV below the conduction-band bottom. (+1/0) lies 1.14 eV above the valence-band top and 4.03 eV below the conduction-band bottom. (0/−1) lies 2.25 eV above the valence-band top and 2.93 eV below the conduction-band bottom.", "Counting from the valence-band top, the study from r²SCAN's energies, in the same gap, has (+2/+1) at 1.33 eV; (+1/0) at 1.77 eV; (0/−1) at 2.65 eV.", "At a charge of +2, it has 6 O at 1.84 Å, where Sn had 6 O at 2.06 Å. At a charge of +1, with one unpaired electron and 79% of the atoms' spin on one Cr, it has 6 O at 1.82 to 1.97 Å, where Sn had 6 O at 2.06 Å. At a charge of 0, with two unpaired electrons and 92% of the atoms' spin on one Cr, it has 6 O at 1.85 to 2.00 Å, where Sn had 6 O at 2.06 Å. At a charge of −1, with three unpaired electrons and 97% of the atoms' spin on one Cr, it has 6 O at 2.01 Å, where Sn had 6 O at 2.06 Å.", "At a charge of 0 and −2 at least one starting structure didn't settle, or rearranged the whole cell, and is left out. Where Cr has a partly filled d or f shell, its levels are less sure, since its structures and spins come from semilocal functionals, and a hybrid too can misplace such a shell.", "HSE06 often makes so wide a gap too narrow, by a few tenths of an eV or, in the widest, by over 2 eV, so levels may lie further from one edge or both than is given, and one just inside the true gap may be missed."]}, "run_times": {"this_property": ["Our DFT code, r²SCAN single point (23 atoms, 36 k-points): 14 s on 4 vCPUs (AMD EPYC).", "Our DFT code, HSE06 single point with band energies (23 atoms, 36 k-points, bands at 1 k-point): 1.8 min on 16 vCPUs (AMD EPYC).", "Our DFT code, r²SCAN single point with band energies (23 atoms, 72 k-points, bands at 4 k-points): 20 s on 4 vCPUs (AMD EPYC).", "Our DFT code, r²SCAN DFPT Γ-point phonons, permittivity and Born charges with their ground state (23 atoms, 36 k-points, further k-points of its own for the field's response): 80 s on 16 vCPUs (AMD EPYC).", "pydefect, finite-size charge corrections, 23 runs: 2 to 5 s each on 4 vCPUs, summing to 68 s.", "Its runs, timed or not, include those on the perfect crystal, and the semilocal search for the defect's structures."]}}